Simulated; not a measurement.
{"material": "amorphous Si₂₉Te₃₉S₃₂", "family": "selector and phase-change alloys", "design": {"base": "Te", "second": "Si", "second_percent": 29, "third": "S", "third_percent": 32, "fourth": null, "fourth_percent": 0}, "nominal_atomic_percent": {"S": 32.0, "Si": 29.0, "Te": 39.0}, "method": "One cell of this glass, which learned potentials quenched from the melt and DFT then relaxed. One cell's values scatter about the glass's. The melts were cooled under a load, which was chosen to bring six trial glasses near their measured densities. So fast a quench leaves more disorder than a real glass has, and the composition may really crystallise or unmix. VASP then calculated the cells in r²SCAN+rVV10 at one k-point, without spin. A learned potential proposes how the ions follow a strain or a field, and directions in which it slides are pinned. That can leave one cell's modulus a fifth too high. The moduli are Voigt's averages, an upper bound. Neighbours are counted within 0.4 Å of the sum of their covalent radii but not across four-membered rings, and their means are over the atoms. The mean bond length averages each kind of bond's median. The formation energy is from the elements' crystals and molecules, with no correction. The electrons' responses are plain r²SCAN's. The spectrum is of independent electrons on a finer mesh, with the empty bands raised by HSE06's shift. Tauc's line is fitted where α is 100,000 to 400,000 per cm. The index is at 1550 nm, from that spectrum alone. The index leaves out the defects' absorption, below the Tauc gap or under 0.25 eV in r²SCAN. A nearly gapless cell's index can be a fifth from the others'.", "check_against_measurements": {"summary": "Against measurements on chalcogenide films and glasses, this method's mean error, and its root-mean-square error in a change, were: density 3% low and 4% (32 cases, and 1 with no value); Young's modulus 14% low and 20% (32 cases); index 7% high and 11% (18 cases); dielectric constant κ 4% high and 24% (8 cases, and 2 with no value); Tauc gap 22% low and 29% (27 cases). Over amorphous materials of all sorts, they were 1% high and 2% for 50 bond lengths, and 1% high and 13% for 53 coordination numbers. Between like materials the Tauc gap did no better than predicting no change. There were too few cases to judge dielectric constant κ. No formation energy or thermal conductivity was compared.", "properties": {"density": {"bar": "met", "least_change_taken_as_resolved": "10%"}, "Young's modulus": {"bar": "missed, with an error in a change of 20%, against a bar of 13% and 44% for predicting no change", "least_change_taken_as_resolved": "22%"}, "refractive index": {"bar": "missed, with an error in a change of 11%, against a bar of 3.5% and 22% for predicting no change", "least_change_taken_as_resolved": "13%"}, "mean bond length": {"bar": "missed, with an error in a change of 2.7% among films, against a bar of 2% and 22% for predicting no change", "least_change_taken_as_resolved": "4%"}, "mean coordination number": {"bar": "missed, with an error in a change of 13% (15% among films), against a bar of 10% and 69% for predicting no change", "least_change_taken_as_resolved": "17%"}}, "failed": {"Tauc gap, between like materials": "an error in a change of 29%, against a bar of 9% and 24% for predicting no change"}}, "atoms_in_the_cell": {"S": 32, "Si": 29, "Te": 39}, "density_g_per_cm3": 3.448, "youngs_modulus_gpa": 14.037, "mean_coordination": 2.58, "mean_bond_length_angstrom": 2.36, "formation_energy_ev_per_atom": -0.299, "static_dielectric_constant": 7.415, "refractive_index": 2.357, "tauc_gap_ev": 1.64, "bulk_modulus_gpa": 10.63, "shear_modulus_gpa": 5.484, "electronic_dielectric_constant": 5.833, "hse06_gap_between_levels_at_gamma_ev": 1.764, "failures": [], "structure_from_the_learned_potential": {"cubic_cell_side_angstrom": 14.913, "positions_angstrom": {"S": [[11.331, 13.839, 1.295], [2.252, 9.991, 0.871], [5.782, 5.682, 1.016], [0.177, 7.505, 2.337], [8.293, 13.832, 14.358], [2.391, 0.61, 11.101], [9.287, 8.066, 0.007], [0.702, 12.426, 10.339], [9.789, 7.35, 11.519], [10.626, 14.633, 11.859], [1.786, 2.147, 14.447], [11.797, 8.457, 2.483], [3.332, 7.353, 2.941], [6.546, 7.62, 3.78], [2.141, 9.428, 6.485], [0.008, 8.057, 9.109], [0.073, 3.24, 11.902], [4.428, 10.643, 3.668], [6.056, 10.041, 6.274], [8.813, 0.272, 2.834], [7.346, 9.064, 9.272], [9.52, 10.602, 6.88], [0.053, 0.094, 1.881], [5.624, 9.085, 0.748], [8.174, 7.284, 6.722], [12.345, 6.145, 14.833], [11.533, 6.923, 8.639], [13.236, 6.789, 11.677], [2.281, 12.924, 7.117], [14.207, 10.878, 7.103], [13.213, 2.581, 0.015], [9.744, 1.796, 14.684]], "Si": [[4.228, 10.51, 1.527], [4.646, 5.966, 14.107], [10.064, 1.335, 10.536], [10.404, 8.574, 13.174], [0.537, 14.483, 10.896], [5.284, 7.445, 2.085], [12.599, 7.781, 13.472], [2.044, 7.902, 1.347], [10.852, 7.08, 1.12], [7.843, 9.339, 7.21], [14.759, 1.931, 13.596], [2.536, 12.426, 9.193], [13.759, 9.072, 1.746], [3.768, 14.302, 9.983], [13.614, 6.594, 8.175], [10.904, 14.72, 3.223], [6.315, 9.744, 4.163], [11.656, 7.768, 10.586], [14.053, 2.021, 1.932], [8.948, 12.011, 5.317], [9.519, 14.885, 0.855], [0.172, 8.916, 7.151], [6.933, 7.087, 8.456], [5.512, 5.408, 11.144], [1.189, 11.34, 6.209], [2.428, 2.417, 3.764], [9.076, 0.493, 13.123], [13.571, 2.858, 10.307], [1.883, 0.391, 0.777]], "Te": [[2.537, 2.354, 7.722], [4.085, 4.207, 4.399], [8.325, 10.903, 3.142], [10.221, 10.97, 12.471], [14.275, 14.396, 13.14], [3.781, 0.773, 2.34], [5.799, 7.527, 12.478], [1.107, 12.114, 3.826], [10.766, 5.743, 4.734], [9.583, 5.265, 2.278], [4.398, 11.113, 12.062], [14.288, 4.165, 8.245], [7.917, 13.891, 8.504], [12.108, 10.285, 10.561], [5.678, 13.47, 11.413], [10.19, 0.581, 8.162], [14.06, 9.667, 14.231], [2.216, 13.224, 14.336], [12.279, 1.877, 3.716], [1.318, 1.096, 5.634], [4.549, 6.844, 7.631], [11.241, 3.493, 11.054], [13.558, 11.102, 3.24], [3.49, 5.316, 9.671], [7.14, 13.687, 5.918], [0.654, 3.877, 2.704], [13.813, 0.573, 9.242], [4.864, 3.745, 12.91], [7.64, 5.063, 9.787], [9.942, 3.503, 6.129], [4.829, 0.881, 8.235], [7.704, 1.712, 11.422], [2.154, 6.364, 14.284], [14.027, 7.14, 5.762], [4.826, 12.634, 0.384], [11.176, 13.234, 5.231], [7.243, 3.587, 6.608], [6.363, 2.708, 4.104], [3.682, 10.234, 9.529]]}}, "structure_relaxed_by_dft": {"cubic_cell_side_angstrom": 14.863, "positions_angstrom": {"S": [[11.293, 13.88, 1.279], [2.191, 10.004, 0.892], [5.728, 5.631, 1.023], [0.123, 7.483, 2.281], [8.246, 13.813, 14.311], [2.445, 0.591, 11.088], [9.225, 7.963, 14.858], [0.715, 12.396, 10.31], [9.714, 7.267, 11.445], [10.568, 14.608, 11.816], [1.793, 2.156, 14.424], [11.718, 8.468, 2.487], [3.268, 7.335, 2.932], [6.477, 7.551, 3.781], [2.154, 9.404, 6.412], [14.853, 8.094, 9.056], [0.094, 3.262, 11.874], [4.408, 10.603, 3.665], [6.066, 9.995, 6.258], [8.753, 0.304, 2.835], [7.365, 9.003, 9.234], [9.543, 10.52, 6.812], [0.02, 0.114, 1.881], [5.557, 9.033, 0.734], [8.162, 7.219, 6.673], [12.31, 6.134, 14.802], [11.501, 6.878, 8.569], [13.18, 6.76, 11.619], [2.321, 12.888, 7.108], [14.179, 10.873, 7.025], [13.154, 2.611, 0.028], [9.659, 1.847, 14.62]], "Si": [[4.179, 10.467, 1.532], [4.638, 5.934, 14.062], [10.027, 1.328, 10.455], [10.324, 8.488, 13.11], [0.587, 14.445, 10.876], [5.22, 7.404, 2.083], [12.532, 7.745, 13.416], [2.001, 7.916, 1.343], [10.81, 7.049, 1.146], [7.859, 9.269, 7.174], [14.716, 1.971, 13.577], [2.555, 12.368, 9.179], [13.665, 9.066, 1.738], [3.803, 14.233, 9.953], [13.587, 6.599, 8.136], [10.837, 14.713, 3.201], [6.277, 9.674, 4.154], [11.58, 7.701, 10.53], [13.992, 2.043, 1.933], [8.918, 11.927, 5.284], [9.455, 0.028, 0.846], [0.19, 8.919, 7.09], [6.912, 7.044, 8.401], [5.523, 5.365, 11.092], [1.222, 11.325, 6.179], [2.423, 2.397, 3.785], [9.022, 0.525, 13.073], [13.54, 2.876, 10.294], [1.862, 0.397, 0.799]], "Te": [[2.555, 2.358, 7.724], [4.081, 4.168, 4.438], [8.309, 10.784, 3.119], [10.087, 10.88, 12.432], [14.245, 14.376, 13.108], [3.777, 0.751, 2.357], [5.861, 7.454, 12.446], [1.105, 12.196, 3.824], [10.764, 5.7, 4.804], [9.536, 5.273, 2.355], [4.347, 11.022, 12.062], [14.334, 4.195, 8.268], [7.97, 13.737, 8.49], [12.037, 10.221, 10.57], [5.686, 13.332, 11.363], [10.228, 0.51, 8.101], [13.93, 9.682, 14.169], [2.218, 13.214, 14.241], [12.222, 1.905, 3.729], [1.291, 1.111, 5.656], [4.519, 6.833, 7.616], [11.205, 3.488, 11.008], [13.537, 11.134, 3.198], [3.47, 5.311, 9.678], [7.119, 13.597, 5.925], [0.685, 3.876, 2.681], [13.789, 0.579, 9.255], [4.821, 3.714, 12.85], [7.614, 4.995, 9.707], [9.918, 3.447, 6.163], [4.852, 0.89, 8.21], [7.659, 1.69, 11.32], [2.161, 6.4, 14.202], [14.031, 7.094, 5.718], [4.794, 12.599, 0.386], [11.129, 13.201, 5.183], [7.207, 3.546, 6.564], [6.379, 2.755, 3.988], [3.678, 10.165, 9.504]]}}, "run_times": ["melt and quench on a learned NEP in LAMMPS, and an anneal on PET-MAD-S 1.6, 6 runs (100 atoms): 636 to 685 s each on 4 vCPUs (Intel Xeon).", "r²SCAN+rVV10 relaxation in VASP, 6 runs (100 atoms): 364 to 888 s each on 16 vCPUs (AMD EPYC, Intel Xeon).", "r²SCAN response to a field in VASP, 3 runs (100 atoms): 1,116 to 6,728 s each on 16 vCPUs (AMD EPYC, Intel Xeon).", "r²SCAN+rVV10 force constants in VASP, 2 runs (100 atoms): 586 to 594 s each on 16 vCPUs (Intel Xeon).", "r²SCAN+rVV10 elastic constants in VASP, 6 runs (100 atoms): 955 to 1,982 s each on 16 vCPUs (AMD EPYC, Intel Xeon).", "HSE06 levels in VASP, 4 runs (100 atoms): 148 to 274 s each on 16 vCPUs (AMD EPYC, Intel Xeon).", "r²SCAN optical spectrum in VASP, 4 runs (100 atoms): 477 to 952 s each on 16 vCPUs (AMD EPYC, Intel Xeon).", "r²SCAN response to a field in VASP, with no result: 6,300 s on 16 vCPUs (Intel Xeon)."]}